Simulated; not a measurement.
{"formula": "La3Au3Bi4", "space_group": "I-43d", "property": "point defect", "of": {"defect": "interstitial H"}, "method": {"name": "r²SCAN+rVV10 supercell at one k-point, searched from several starting structures in PBEsol, corrected for its size, and set against HSE06's band edges", "program": "VASP 6.6.1, with our DFT code for the band edges and the permittivity, and pydefect 0.10.1 for the correction", "known_error": "Hydrogen's levels were 0.07 eV from measured ones on average in eight semiconductors; formation energies were 0.5 eV off for Schottky and Frenkel pairs, nearly all in halides, and a like calculation of neutral oxygen vacancies was 0.8 eV off."}, "notes": ["Charges from +1 to −1 were calculated, in a supercell of 60 atoms whose images lie 10.3 Å apart. There, at one mean-value k-point, away from Γ, VASP relaxed eleven defect structures with PBEsol, and then, with r²SCAN+rVV10, the best at each charge that the defect held. A relaxation stops, often at its first step in the second functional, once it is predicted to gain under 4 meV more in the first or 8 meV in the second, and that gain is counted. One that runs out of steps may have up to 50 meV left. The size correction (after Kumagai and Oba) uses a static permittivity of 34.", "H₂ is taken as no richer than at 1000 K and 1 bar, and all else is at 0 K.", "The remaining notes are on the crystal's structure and ground state.", "The ground state's band edges weren't searched for again with spin–orbit coupling, so its gap with that may be too wide. The ground state's two gaps alone don't show whether spin–orbit coupling has inverted the bands.", "Without spin–orbit coupling, the gap in r²SCAN+rVV10 of a compound of Pb, Bi or Po can be far wider than the real one, as it is in PbTe and Bi₂Te₃.", "With spin–orbit coupling a gap in r²SCAN+rVV10 is usually too narrow, unless the bands are inverted, so it needn't be nearer the real one than the gap without."], "caution": "Some of these results are doubtful; see the notes after them.", "structure": {"cell": {"a": 10.334}, "sites": [["La", "12a", 0.375, 0, 0.25], ["Au", "12b", 0.875, 0, 0.25], ["Bi", "16c", 0.0874, 0.0874, 0.0874]], "relaxed_in": "r²SCAN+rVV10", "starting_structure": "a calculated one from the Materials Project"}, "values": {"host_band_gap_eV": 0.77, "stable_charges": [1, -1], "further_charges_may_be_stable": true, "transition_levels": [{"charges": "+1/-1", "above_valence_band_eV": 0.68, "below_conduction_band_eV": 0.09}], "formation_energy_with_fermi_level_at_valence_band_top_eV": {"+1": 1.0, "-1": 2.36}, "formation_energy_with_fermi_level_in_mid_gap_eV": 1.39, "growth_for_these_energies": {"favours_the_defect": "most", "chemical_potentials_from_elements_at_0_K_eV": {"H": -0.71}, "in_equilibrium_with": ["H₂ gas at 1000 K and 1 bar"]}}, "ground_state": {"method": "r²SCAN+rVV10", "program": "our DFT code", "energy_above_hull_meV_per_atom": 0, "magnetic_order": "none"}, "notes_on_the_results": {"notes": ["Aligned by the mean electrostatic potential, HSE06's valence-band top lies 0.11 eV below r²SCAN+rVV10's, and its conduction-band bottom 0.09 eV above r²SCAN+rVV10's, whose gap is 0.58 eV with the supercell's settings. These values leave out spin–orbit coupling, which narrows the ground state's gap by 0.20 eV. Unless it is said below, a deep level stays put while those edges move, so its depth changes by that edge's shift.", "The level (+1/−1) takes more than one electron at once, but there the charge 0 lies 0.09 eV higher by a hydrogen-like estimate, so near that a negative U isn't shown.", "At a charge of +1, it has 1 Bi at 1.97 Å. At a charge of −1, it has 2 La at 2.16 to 2.25 Å, 1 Au at 2.51 Å and 2 Bi at 2.52 to 2.56 Å.", "Much of the conduction-band bottom lies on La, whose 4f levels r²SCAN+rVV10 misplaces, so the defect's levels are less sure than usual.", "The level (+1/−1) lies so near the conduction-band bottom that the charge −1 may not be stable. Only its likeliest places were calculated, so a lower one may have been missed. Only the nearest neighbours are listed, so longer bonds may be left out."]}, "run_times": {"this_property": ["Our DFT code, r²SCAN single point, 2 runs (20 atoms): 20 s (3×3×3 k-mesh) and 44 s (5×5×5 k-mesh) on 4 vCPUs (AMD EPYC).", "Our DFT code, r²SCAN single point with band energies, 2 runs (20 atoms, 4×4×4 k-mesh): 18 s (bands at 20 k-points) and 32 s (bands at 28 k-points) on 16 vCPUs (AMD EPYC).", "Our DFT code, r²SCAN single point with band energies (20 atoms, 4×4×4 k-mesh, bands at 12 k-points): 56 s on 4 vCPUs (AMD EPYC).", "Our DFT code, HSE06 single point with band energies (20 atoms, 3×3×3 k-mesh, bands at 3 k-points): 4.8 min on 16 vCPUs (AMD EPYC).", "Our DFT code, r²SCAN single point with band energies (20 atoms, 32 k-points, bands at 4 k-points): 32 s on 4 vCPUs (AMD EPYC).", "Our DFT code, r²SCAN DFPT Γ-point phonons, permittivity and Born charges with their ground state (20 atoms, 5×5×5 k-mesh, further k-points of its own for the field's response): 5.3 min on 16 vCPUs (AMD EPYC).", "pydefect, finite-size charge corrections, 11 runs: 2 to 3 s each on 4 vCPUs, summing to 23 s.", "Its runs, timed or not, include those on the perfect crystal, and any on an element, but not those behind its hull of competing phases."]}}